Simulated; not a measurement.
{"formula": "BiSnSbO6", "space_group": "P-31c", "property": "elastic stiffness", "method": {"name": "r²SCAN, from the stresses under strains of about 1% with the atoms relaxed, at 0 K", "program": "dft", "known_error": "In our tests of r²SCAN on semiconductors and insulators without moments, the bulk modulus was typically 6% from the measured one (167 crystals), and the shear modulus 4%, mostly too high (57)."}, "notes": ["The constants are the independent ones, in Voigt's notation, with x along a and y in the plane of a and b.", "The first three moduli are a polycrystal's, as Hill's means of Reuss's and Voigt's bounds, and they give the sound speeds and the Debye temperature. The hydrostatic bulk modulus is a single crystal's, in the limit of zero pressure. The minimum conductivity is Cahill's estimate of what vibrations alone would carry in the same solid fully disordered, at high temperature, and isn't the crystal's.", "An elastically stable crystal can still have unstable vibrations.", "The values leave out spin–orbit coupling.", "The remaining notes are on the crystal's structure and ground state.", "With spin–orbit coupling a gap in r²SCAN is usually too narrow, so it needn't be nearer the real one than the gap without."], "structure": {"cell": {"a": 5.359, "c": 9.925}, "sites": [["Bi", "2b", 0, 0, 0], ["Sn", "2c", "1/3", "2/3", 0.25], ["Sb", "2d", "2/3", "1/3", 0.25], ["O", "12i", 0.0104, 0.3699, 0.6395]], "relaxed_in": "r²SCAN", "starting_structure": "a calculated one from the Alexandria database"}, "values": {"bulk_modulus_GPa": 146, "shear_modulus_GPa": 66.6, "young_modulus_GPa": 173, "poisson_ratio": 0.3, "elastically_stable": true, "elastic_constants_GPa": {"C11": 279, "C12": 133, "C13": 98.4, "C33": 161, "C44": 73.1, "C15": 19.9}, "density_g_per_cm3": 7.34, "hydrostatic_bulk_modulus_GPa": 138, "bulk_modulus_bounds_GPa": [138, 153], "shear_modulus_bounds_GPa": [63.5, 69.7], "universal_anisotropy_index": 0.6, "bulk_over_shear_modulus": 2.18, "young_moduli_along_x_y_z_GPa": [185, 185, 114], "linear_compressibilities_along_x_y_z_per_TPa": [1.33, 1.33, 4.59], "longitudinal_sound_speed_km_per_s": 5.65, "transverse_sound_speed_km_per_s": 3.01, "mean_sound_speed_km_per_s": 3.37, "debye_temperature_K": 419, "minimum_lattice_thermal_conductivity_W_per_m_K": 1.1}, "ground_state": {"method": "r²SCAN", "program": "dft", "energy_above_hull_meV_per_atom": 29, "magnetic_order": "none"}, "notes_on_the_results": {"notes": ["The remaining notes are on the crystal's structure and ground state.", "Without spin–orbit coupling, a wide gap in r²SCAN of an oxide of Bi is typically within about 10% of the measured edge of absorption."]}, "run_times": {"this_property": ["r²SCAN relaxation in a fixed cell for the elastic constants, 5 runs (18 atoms, 75 k-points): from 8 s (2 steps) to 16 s (4 steps) on 16 vCPUs (AMD EPYC), summing to 62 s."]}}